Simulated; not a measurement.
{"formula": "Li8PuO6", "space_group": "R-3", "property": "band gap", "method": {"name": "HSE06, without phonons or spin–orbit coupling", "program": "dft", "known_error": "We have no test on such magnets, and in our tests on four magnetic dioxides of actinides HSE06 missed the measured gap by 0.3 eV on average."}, "notes": ["The least direct gap is taken within one spin.", "Spin–orbit coupling, which is left out, splits a partly filled f shell, and may change this gap markedly.", "Coordinates of k are in the reciprocal axes of the conventional cell.", "The remaining notes are on the crystal's structure and ground state.", "A partly filled 5f shell has several states in r²SCAN, and a calculation can end in one that is up to 0.1 eV per atom above the lowest, with another gap and another ranking of the magnetic orders.", "r²SCAN puts the filled 5f levels of plutonium too high and the empty ones too low, so the real gap may be much wider than r²SCAN's, as it was by 1.5 to 2 eV in our tests of three dioxides.", "r²SCAN can choose the wrong magnetic order, or give one to a crystal that really has none."], "caution": "The crystal's structure or ground state is in some doubt; see the notes after the results.", "values": {"band_gap_eV": 3.64, "gap_type": "indirect", "valence_top_at": "zone-boundary point k = (0, 0.5, 1)", "conduction_bottom_at": "zone-boundary point k = (0, 0, 1.5)", "least_direct_gap_eV": 3.74, "least_direct_gap_at": "zone-boundary point k = (0, 0, 1.5)", "band_gap_with_spin_orbit_eV": null}, "structure": {"cell": {"a": 5.563, "c": 16.038}, "sites": [["Li", "6c", 0, 0, 0.3566], ["Li", "18f", 0.0229, 0.3765, 0.8761], ["Pu", "3a", 0, 0, 0], ["O", "18f", 0.0076, 0.3577, 0.7523]], "relaxed_in": "r²SCAN", "starting_structure": "a calculated one from the Open Quantum Materials Database"}, "ground_state": {"method": "r²SCAN", "program": "dft", "energy_above_hull_meV_per_atom": 16, "band_gap_eV": 1.13, "band_gap_with_spin_orbit_eV": 1.19, "magnetic_order": "ferromagnetic", "kind_of_order_is_decided_in_this_method": false}, "notes_on_the_results": {"notes": ["Both edges belong to the majority spin.", "HSE06 with spin–orbit coupling isn't set up here for magnets. The change that the coupling makes in r²SCAN would leave a gap of 3.70 eV, but what it does to this partly filled shell there needn't hold in HSE06.", "The remaining notes are on the crystal's structure and ground state.", "The ground state's moments on plutonium are the spins alone, without the orbital moments that spin–orbit coupling brings. The real moments on plutonium, and their order, may be quite different, or they may vanish.", "The magnetic order is undecided, since the lowest states are too close to rank with confidence.", "The gap depends on the order: in r²SCAN and on the same k-points, another state, with opposed spins and no net moment, has a gap that is 0.09 eV wider."]}, "run_times": {"this_property": ["HSE06 single point, 2 runs (15 atoms, 4×4×4 k-mesh, spin-polarised): 30 to 48 s each on 16 vCPUs.", "PBEsol+U single point, 2 runs (15 atoms, 25 k-points, spin-polarised): 6 s each on 4 vCPUs (Intel Xeon).", "PBEsol+U search for the lowest filling of the orbitals (15 atoms, 25 k-points, spin-polarised, light settings): 71 s on 4 vCPUs (Intel Xeon).", "Together these used 26 vCPU-minutes."]}}